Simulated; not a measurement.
{"formula": "BaSi6N8", "space_group": "Imm2", "property": "lattice thermal conductivity", "of": {"temperature_K": 600}, "method": {"name": "the phonons' Boltzmann equation with three-phonon, four-phonon and isotope scattering, and wave-like tunnelling between branches, on forces from r²SCAN", "program": "The DFT code, phono3py 4.13 and FourPhonon 1.3, with our own scripts for the force constants", "known_error": "In our test of r²SCAN near 300 K on 44 crystals that are bonded in three dimensions, it lay typically 13% above single crystals' measured values and 50% above polycrystals', and one in ten was off by a factor of 2."}, "notes": ["The crystal is taken as perfectly ordered, and any mixing of its elements on one kind of site, as in a solid solution, would usually lower the conductivity, and greatly if their masses differ widely.", "The conductivity is a mean over directions, for the perfect lattice as it is at 0 K, whether or not that survives to this temperature.", "The force constants were fitted to the forces in 92 randomly displaced supercells, with Born charges found by perturbation theory with r²SCAN.", "The strongest bonds set the cubic forces' share, which says little of a loosely held atom.", "The carriers' medians are weighted by the heat that each mode carries, and that of the free path needn't be the product of the other two. These medians follow whichever modes still carry the heat, so more scattering can raise them.", "Branches are counted from the lowest at each wavevector.", "The phonons' mesh has 450 wavevectors, and a listed mode's share of the heat is that of all its equivalent wavevectors together. The modes nearest Γ also stand for the longer waves that the mesh misses, so their shares, and those of the lowest frequencies, depend on the mesh.", "Tunnelling between branches is in the conductivity, and is left out of the shares of the heat and of the medians.", "The grains' walls are taken to scatter every phonon.", "An element's sites are numbered in the order in which the structure lists them.", "Wavevectors q are in the reciprocal axes of the conventional cell.", "The remaining notes are on the crystal's structure and ground state.", "The gap in r²SCAN is typically 20 to 30% too narrow, by our tests."], "caution": "Some of these results are doubtful; see the notes after them.", "values": {"conductivity_W_per_m_K": 11, "conductivity_by_axis_W_per_m_K": null, "isotopically_pure_conductivity_W_per_m_K": 11, "conductivity_in_100_nm_grains_W_per_m_K": 7.4, "frequency_below_which_heat_is_carried_in_100_nm_grains_cm-1": {"50%": 251, "90%": 484}, "percent_of_heat_by_the_lowest_three_branches_in_100_nm_grains": 16, "lattice_thermal_diffusivity_mm2_per_s": 3.6, "isochoric_heat_capacity_MJ_per_m3_K": 2.91, "heat_carriers": {"median_free_path_nm": 13, "median_speed_km_per_s": 3.9, "median_lifetime_ps": 3.2, "percent_of_heat_capacity_that_carries_half_the_heat": 2.4}, "frequency_below_which_heat_is_carried_cm-1": {"50%": 172, "90%": 438}, "percent_of_heat_by_frequency_cm-1": {"0 to 100": 38, "100 to 200": 17, "200 to 300": 16, "300 to 400": 14, "400 to 500": 8, "500 to 600": 3, "over 600": 4}, "percent_of_heat_by_branch": {"1": 21, "2": 13, "3": 4, "4": 6, "5": 8, "6": 6, "7 to 45": 42}, "modes_that_carry_the_most_heat": [{"branch": 1, "at": "q = (0, 1/5, 0)", "equivalent_wavevectors": 2, "frequency_cm-1": 33, "speed_km_per_s": 4.4, "lifetime_ps": 180, "percent_of_heat": 5.9}, {"branch": 1, "at": "q = (0, 0, 1/9)", "equivalent_wavevectors": 2, "frequency_cm-1": 37, "speed_km_per_s": 4.4, "lifetime_ps": 150, "percent_of_heat": 5.5}, {"branch": 2, "at": "q = (0, 1/5, 0)", "equivalent_wavevectors": 2, "frequency_cm-1": 36, "speed_km_per_s": 4.6, "lifetime_ps": 100, "percent_of_heat": 3.8}, {"branch": 1, "at": "q = (1/5, 0, 0)", "equivalent_wavevectors": 2, "frequency_cm-1": 42, "speed_km_per_s": 4.7, "lifetime_ps": 69, "percent_of_heat": 3.2}, {"branch": 3, "at": "q = (0, 1/5, 0)", "equivalent_wavevectors": 2, "frequency_cm-1": 64, "speed_km_per_s": 7.7, "lifetime_ps": 21, "percent_of_heat": 2.1}, {"branch": 2, "at": "q = (0, 0, 1/9)", "equivalent_wavevectors": 2, "frequency_cm-1": 44, "speed_km_per_s": 5.0, "lifetime_ps": 39, "percent_of_heat": 1.9}, {"branch": 1, "at": "q = (1/5, 0, 1/9)", "equivalent_wavevectors": 4, "frequency_cm-1": 53, "speed_km_per_s": 3.9, "lifetime_ps": 34, "percent_of_heat": 1.8}, {"branch": 1, "at": "q = (0, 1/5, 1/9)", "equivalent_wavevectors": 4, "frequency_cm-1": 55, "speed_km_per_s": 4.2, "lifetime_ps": 30, "percent_of_heat": 1.7}], "heat_capacity_weighted_anharmonic_linewidth_percent_of_frequency": 1.1, "cubic_forces_at_classical_thermal_displacements_percent_of_harmonic": 16, "four_phonon_percent_of_heat_carrying_phonons_scattering": 11, "tunnelling_percent_of_conductivity": 5}, "structure": {"cell": {"a": 7.938, "b": 9.356, "c": 4.841}, "sites": [["Ba", "2a", 0, 0, 0], ["Si", "4d", 0, 0.3715, 0.4835], ["Si", "8e", 0.2011, 0.3392, 0.9884], ["N", "4c", 0.2154, 0, 0.5445], ["N", "4d", 0, 0.3176, 0.1386], ["N", "8e", 0.1794, 0.2982, 0.6371]], "relaxed_in": "r²SCAN", "starting_structure": "a calculated one from the Materials Project"}, "ground_state": {"method": "r²SCAN", "program": "dft", "energy_above_hull_meV_per_atom": 0, "magnetic_order": "none"}, "notes_on_the_results": {"notes": ["The values by direction aren't settled, since the mesh of phonons is too coarse for them.", "The conductivity would be 14% higher without four-phonon scattering, and 1% lower in the relaxation-time approximation.", "Our own correction for the longest sound waves, which phono3py's mesh samples poorly, gives 12% of the conductivity.", "Tunnelling isn't calculated again for the mean values without four-phonon scattering, with one isotope of each element and in grains, but is held at 0.58 W/(m K).", "By the fitted force constants, the lowest optical mode at Γ is 95 cm⁻¹, moving the atoms mostly along c, with 66% of its kinetic energy on Ba, 19% on Si (13% on Si2) and 14% on N; and the lowest mode of the waves that double the cell, at q = (1/2, 1/2, 0), is 75 cm⁻¹, moving the atoms mostly along c, with 98% of its kinetic energy on Ba.", "A separate calculation of its harmonic spectrum, by frozen waves, found no imaginary mode at its own wavevectors."]}, "run_times": {"this_property": ["Drawing of randomly displaced supercells: 3 s on 4 vCPUs (AMD EPYC).", "r²SCAN single point, 40 runs: from 12 s to 18 s (both of those: 60 atoms, 4 k-points) on 4 vCPUs (AMD EPYC), summing to 9.4 min.", "r²SCAN single point, 56 runs: from 6 s to 13 s (both of those: 75 atoms, 4 k-points) on 16 vCPUs (AMD EPYC), summing to 8.6 min.", "r²SCAN DFPT permittivity and Born charges with their ground state (15 atoms, 45 k-points, further k-points of its own for the field's response): 8 s on 16 vCPUs (AMD EPYC).", "phono3py and FourPhonon, phonon Boltzmann transport with three-phonon scattering and randomly sampled four-phonon processes, after a fit of force constants to given forces (15 atoms, 450 three-phonon q-points): 3.4 min on 16 vCPUs (Intel Xeon).", "Together these used 3.9 vCPU-hours."]}}